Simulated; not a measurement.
{"formula": "LaPd7Bi2", "space_group": "I4/mmm", "property": "optical response and colour of a metal", "method": {"name": "r²SCAN", "program": "dft", "known_error": "In our tests on 21 metals, its reflectance near 633 nm missed the measured one by 4 percentage points in the median, but by 19 to 28 in copper, TiN and AuAl₂, and in an earlier test by 38 in VN."}, "notes": ["The spectrum is that of independent particles, without local fields or spin–orbit coupling. The free electrons' damping isn't calculated, but taken as 0.1 eV. The transitions between bands are smeared by 0.1 eV, and their lifetimes, which would smooth peaks and dips, are left out.", "A reflectance is a flat surface's at normal incidence, and the colour is that of its mirror reflection in daylight. They and ε are means over polarisations. The film is free-standing and has that mean ε, and the sunlight is AM1.5G. The sphere is far smaller than the wavelength, and a value for a range is a mean over photon energy. The dip is the lowest clear local minimum from 390 to 750 nm, and its place is only rough.", "r²SCAN misplaces the f levels of La, so the transitions from or to them are unreliable.", "The lowest plasmon is taken as the first energy at which ε₁ rises through zero with an ε₂ under 2, or under 5 if that zero is sharp. The strongest peak of energy loss can lie far higher. Over 8 eV ε₁ often grazes zero, so the plasmon can be many eV wide, and another zero could have counted. Its energy hasn't been tested against measurement."], "structure": {"cell": {"a": 4.104, "c": 23.785}, "sites": [["La", "2a", 0, 0, 0], ["Pd", "2b", 0, 0, 0.5], ["Pd", "4d", 0, 0.5, 0.25], ["Pd", "8g", 0, 0.5, 0.0909], ["Bi", "4e", 0, 0, 0.3304]], "relaxed_in": "r²SCAN", "starting_structure": "a calculated one from the Alexandria database"}, "values": {"unscreened_plasma_energy_of_free_electrons_eV": 3.67, "least_unscreened_plasma_energy_over_polarisations_eV": 3.49, "polarisation_of_plasmon_and_onset": "none, as they are those of the mean ε", "lowest_plasmon_eV": 10.05, "interband_onset_eV": null, "reflectance_percent": {"450 nm": 52, "550 nm": 53, "633 nm": 54, "650 nm": 53}, "permittivity_at_633_nm": {"ε1": 2.6, "ε2": 23}, "dip_in_reflectance": {"wavelength_nm": 740, "reflectance_percent": 50}, "interband_ε2": {"0.5 eV": 39, "0.75 eV": 57, "1 eV": 31, "1.25 eV": 26, "1.5 eV": 21, "2 eV": 23, "3 eV": 13, "5 eV": 7.5}, "colour_CIELAB": {"L*": 78, "a*": 1, "b*": 1, "C*": 2}, "sunlight_absorbed_by_an_opaque_piece_percent": 44, "daylight_through_a_10_nm_film_percent": 23, "width_of_hyperbolic_range_eV": 0.0, "absorption_of_a_small_sphere_in_water_um2_per_um3": {"400 to 700 nm": 15, "700 to 1350 nm": 6.0}, "mean_interband_ε2_from_800_to_2500_nm": 35}, "ground_state": {"method": "r²SCAN", "program": "dft", "energy_above_hull_meV_per_atom": 90, "magnetic_order": "none"}, "notes_on_the_results": {"notes": ["The free electrons' plasma energy is 3.67 eV (3.8 across c and 3.5 along c). The mean ε₁ first rises through zero at 0.56 eV, but with an ε₂ of 49 that is too damped to count as a plasmon. The lowest zero that is sharp, or has little loss, is the plasmon at 10.05 eV.", "Up to 8 eV, the mean ε₂ of the transitions between bands has a local peak of 57 at 0.7 eV. It is already over 1 at 0.3 eV, the lowest energy that is looked at, so no onset is given. A clear window, in which it stays under 1 just above the plasmon, is looked for only where the plasmon lies under 5 eV.", "At 633 nm, by axis, ε is 4.8 + 20i across c and −1.8 + 30i along c. Depending on the polarisation, it reflects 50% across c and 61% along c, a contrast of 10 points by the unrounded values.", "The absorption of a small sphere of it in water has no strong, clear peak between 0.5 and 5 eV, but rises to 65 μm² per μm³ by 5 eV. The sphere's plasmon needs ε₁ near −3.5 and a small ε₂.", "From 1.88 eV to 2.67 eV, ε₁ is negative for one polarisation and positive for another, and that is the widest of several such stretches. But to count as hyperbolic it has to be larger in size than ε₂ in both, and no such range is 0.05 eV wide. Within that stretch it comes nearest at 2.32 eV, where ε is 2.7 + 16i across c and −7.1 + 21i along c."]}, "run_times": {"this_property": ["r²SCAN single point with independent-particle optics (10 atoms, 288 k-points, 189 bands, k·p interpolation between the k-points): 2.5 min on 4 vCPUs (AMD EPYC)."]}}